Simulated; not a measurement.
{"formula": "HfZr2NbN", "space_group": "P4/mmm", "property": "plasma frequency and Fermi velocity", "method": {"name": "r²SCAN", "program": "The DFT code and BoltzTraP2 26.3.1", "known_error": "In our tests on 28 metals, its plasma frequencies missed the measured ones by 13% in the median and were mostly too high, most of all in the magnets Fe and FeSn, at 1.7 and 2.6 times the measured."}, "notes": ["BoltzTraP2 interpolated the bands from 224 irreducible k-points. The sums over the Fermi surface are at 300 K, without spin–orbit coupling. The plasma frequency is Drude's, unscreened. All electrons are taken to have one mean free path λ, which isn't calculated. Correlations that make electrons heavier are left out."], "structure": {"cell": {"a": 4.525, "c": 4.395}, "sites": [["Hf", "1a", 0, 0, 0], ["Zr", "2e", 0, 0.5, 0.5], ["Nb", "1c", 0.5, 0.5, 0], ["N", "1b", 0, 0, 0.5]], "relaxed_in": "r²SCAN", "starting_structure": "a calculated one from the Alexandria database"}, "values": {"plasma_frequency_eV": 4.63, "rms_fermi_velocity_1e5_m_per_s": 5.1, "resistivity_times_mean_free_path_1e-16_ohm_m2": 11.8, "lowest_plasma_frequency_eV": 4.58, "highest_plasma_frequency_eV": 4.74, "resistivity_times_mean_free_path_along_best_axis_1e-16_ohm_m2": 11.3, "resistivity_times_mean_free_path_along_worst_axis_1e-16_ohm_m2": 12.0}, "ground_state": {"method": "r²SCAN", "program": "dft", "energy_above_hull_meV_per_atom": 76, "magnetic_order": "none"}, "notes_on_the_results": {"notes": ["The plasma frequency is 4.58 eV in the ab plane and 4.74 along c, with a root mean square of 4.63. On their own k-mesh, these sums have 0.57 states per eV and atom at the Fermi level.", "The resistivity times λ is 12.0 × 10⁻¹⁶ Ω m² in the ab plane and 11.3 along c, with a harmonic mean of 11.8."]}, "run_times": {"this_property": ["r²SCAN single point with band energies, 3 runs (5 atoms, 490 k-points): from 9 s (bands at 96 k-points) to 17 s (bands at 320 k-points) on 4 vCPUs (Intel Xeon), summing to 36 s.", "BoltzTraP2, band interpolation and Boltzmann transport, 2 runs (5 atoms, 5 bands): 5 s (96 irreducible k-points) and 5 s (224 irreducible k-points) on 4 vCPUs (Intel Xeon).", "Together these used 3.1 vCPU-minutes."]}}